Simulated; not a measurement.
{"layers_of": "CN", "formula": "CN", "series": "Only the coverage changes.", "face": "HfN(100)", "about": "Part of a network of reactions for the thermal atomic layer deposition of HfN on itself. The slab was cut from the crystal at rev-vdW-DF2's lattice (a = 4.529 Å), and is 6.9 Å thick, with its lowest 50% of atoms held and Hf and N outermost. In rev-vdW-DF2 it had the lowest surface energy of 6 endings with the film's own formula, of 6 low-index faces that aren't polar, each in its smallest cell. In rev-vdW-DF2's tests of this slab with Cl, CO and an adatom, a finer k-mesh than the energies' moved an energy of adsorption by up to 0.02 eV (1.1%), a wider cell (where the site was the same) by 0.01 eV (0.6%), and more held layers by 0.07 eV (3.0%), where the percentages are of those energies' mean size. Its low work function can bring the program's warning of density in the vacuum, but 7.5 Å more vacuum moved the energies of NH₃, NH₂ and Br by at most 0.001 eV (0.1% of their binding). Vibrations are taken on a rigid slab, so by the reduced mass the stretch of a bond to one of its N, other than H's, can be a quarter or more too low.", "method": "Plane-wave PAW DFT in our DFT code. rev-vdW-DF2 made the structures and vibrations, from starts that learned potentials proposed, and r²SCAN+rVV10, optB88-vdW and RPBE are single points on those structures. optB88-vdW is close kin to rev-vdW-DF2, so their agreement shows little. RPBE has no dispersion, so it binds large fragments too weakly, to the slab and to each other. A star marks what is adsorbed. Energies are electronic, with no zero-point energy unless they say so. PET-MAD ran with D3 dispersion. The slab is Hf40N40, with its lowest 40 atoms held, in a cell of 1.03 nm² by 25 Å, with a dipole correction. Its k-mesh is 2×2 shifted for structures and 3×3 for energies, which are extrapolated from a Gaussian smearing of 0.2 eV. Each energy had a search for lower electronic states. rev-vdW-DF2's also tested for a magnet, and the other methods have spin only where it found one. Each layer is the lowest that was found with every copy whole and touching the slab, and with no atom of the slab over about 1.8 Å from its site. It has to repeat with the cell, so an order that doesn't fit is missed. Copies may not come within bonding distance, of about 1.25 single bonds, except by metal, Si or B atoms, or as bare P. Nothing here tests a layer against breaking up, or against a compound of the film.", "known_errors": ["Against 9 binding energies of H, O and small molecules on Ru, Rh and Ir, derived from measurements, the mean absolute error was 0.33 eV (29% of the mean size) in rev-vdW-DF2, 0.49 (43%) in r²SCAN+rVV10, 0.33 (29%) in optB88-vdW and 0.29 (25%) in RPBE. In rev-vdW-DF2, all of them were too strong. RPBE's error is mostly that of NH₃ and two alkanes, which it binds too weakly or not at all. In rev-vdW-DF2, 7 differences between them of over 0.2 eV (0.61 on average) were 25% off, and 100% had the right sign. So rev-vdW-DF2 missed our pass mark (0.2 eV and 25%, with differences under 50% off and 85% right in sign). Trends between faces are barely tested. No measured case had a halogen, a precursor or a large ligand, or was on Mo or a compound.", "Against the 7 densest layers seen in vacuum on Ru and Rh, the mean absolute error was 0.10 of a layer (17% of the mean size) in rev-vdW-DF2, 0.14 (23%) in r²SCAN+rVV10, 0.10 (17%) in optB88-vdW and 0.08 (14%) in RPBE. Ours end where one more molecule binds by under 30 kT, partly at assumed temperatures, and Cl's and Br's were 56% and 31% too dense in rev-vdW-DF2, though slow sticking may limit the measured ones. Against 2 measured falls of binding with coverage on Ru, the mean absolute error was 0.18 eV (41% of the mean size) in rev-vdW-DF2, 0.15 (34%) in r²SCAN+rVV10, 0.18 (40%) in optB88-vdW and 0.07 (16%) in RPBE. So rev-vdW-DF2 met our pass mark (20% in the layers, and 0.2 eV and 50% in the falls). No measured case was of a large ligand, or on Mo or a compound.", "For 42 random fragments and faces, a search twice as long from another seed differed by 0.010 eV a copy on average over 216 counts (4% of their mean change with coverage), and 0.24 at worst, where no atom of the slab had moved by over 0.8 Å. Where one had, it was 0.037 eV a copy on average over 69 counts (11% of their mean change with coverage), and 0.23 at worst.", "In 54 random cases with no spin in the narrower cells, VASP's r²SCAN+rVV10 gave the changes in a copy's mean energy with coverage within 0.011 eV of this program's on average (2.4% of their mean size), and 0.05 eV at worst."], "search": "At each count the learned potential PET-MAD began 80 to 96 relaxations, of ordered and random arrangements and of changes to the lowest. Another learned potential also ranked the lowest, with short anneals. DFT relaxed up to 4 of each count, and a lower one may exist.", "reaction": "CH4(g) + NH3(g) → CN* + 3.5 H2(g)", "how_to_read": "A further copy's energy is the mean for those added since the row before. Structures have z from the clean slab's highest atom. Only the last listed copy vibrates, with everything else still, and it needn't be a typical one.", "clean_face_in_rev-vdW-DF2": {"sides_Å": [[10.13, 0.0], [0.0, 10.13]], "repeats_of_its_smallest_cell": 10, "work_function_eV": 2.87, "highest_atoms_Å": "Hf 6.09 7.09 -2.32; Hf 7.10 4.05 -2.32; Hf 8.11 1.01 -2.32; Hf 3.05 6.08 -2.32; Hf 4.06 3.04 -2.32; Hf 5.07 0.00 -2.32; Hf 0.01 5.06 -2.32; Hf 1.02 2.03 -2.32; Hf 2.03 9.12 -2.32; Hf 9.12 8.10 -2.32; N 7.10 9.12 -2.30; N 8.11 6.08 -2.30; N 9.13 3.04 -2.30; N 4.06 8.10 -2.30; N 5.07 5.06 -2.30; N 6.09 2.03 -2.30; N 1.02 7.09 -2.30; N 2.03 4.05 -2.30; N 3.05 1.01 -2.30; N 0.01 0.00 -2.30; Hf 7.10 9.11 -0.14; Hf 8.11 6.08 -0.14; Hf 9.12 3.04 -0.14; Hf 4.06 8.10 -0.14; Hf 5.07 5.06 -0.14; Hf 6.09 2.02 -0.14; Hf 1.02 7.09 -0.14; Hf 2.03 4.05 -0.14; Hf 3.05 1.01 -0.14; Hf 0.01 0.00 -0.14; N 6.09 7.09 0.00; N 7.10 4.05 0.00; N 8.11 1.01 0.00; N 3.05 6.08 0.00; N 4.06 3.04 0.00; N 5.07 0.00 0.00; N 0.01 5.06 0.00; N 1.02 2.02 0.00; N 2.04 9.11 0.00; N 9.13 8.10 0.00"}, "layers": [{"copies": 1, "per_nm²": 1.0, "each_further_copy_eV": {"rev-vdW-DF2": 1.36, "r²SCAN+rVV10": 1.41, "optB88-vdW": 1.12, "RPBE": 1.75, "range": "0.63 eV, 45% of their mean size (0.29 eV without RPBE)", "signs": "agree"}, "in_rev-vdW-DF2": {"copies_by_their_bonds": {"C to 2 Hf; N to 1 Hf": 1}, "bonds_to_the_slab_Å": {"C–Hf": "2.38 to 2.66", "N–Hf": "2.37"}, "mean_bader_charge_e": -0.87, "work_function_eV": 3.44, "largest_move_of_a_slab_atom_Å": 0.16, "the_last_copy's_wavenumbers_cm-1": "144 190 293 312 344 1951", "structure_Å": "C 4.49 6.81 1.96; N 4.85 5.73 2.29"}}, {"copies": 3, "per_nm²": 2.9, "each_further_copy_eV": {"rev-vdW-DF2": 1.48, "r²SCAN+rVV10": 1.53, "optB88-vdW": 1.22, "RPBE": 1.95, "range": "0.73 eV, 47% of their mean size (0.31 eV without RPBE)", "signs": "agree"}, "mean_of_all_copies_eV": {"rev-vdW-DF2": 1.44, "r²SCAN+rVV10": 1.49, "optB88-vdW": 1.19, "RPBE": 1.88}, "in_rev-vdW-DF2": {"copies_by_their_bonds": {"C to 2 Hf; N to 1 Hf": 3}, "bonds_to_the_slab_Å": {"C–Hf": "2.38 to 2.67", "N–Hf": "2.31 to 2.33"}, "to_the_nearest_other_copy_Å": "3.34 to 4.13", "mean_bader_charge_e": -0.8, "work_function_eV": 4.56, "largest_move_of_a_slab_atom_Å": 0.19, "the_last_copy's_wavenumbers_cm-1": "156 196 309 317 350 1978", "structure_Å": "C 1.29 0.47 1.95; N 2.38 0.85 2.24; C 8.52 4.81 1.96; N 8.88 3.71 2.25; C 2.82 7.63 1.95; N 1.73 7.25 2.24"}}, {"copies": 4, "per_nm²": 3.9, "each_further_copy_eV": {"rev-vdW-DF2": 1.57, "r²SCAN+rVV10": 1.63, "optB88-vdW": 1.31, "RPBE": 2.11, "range": "0.80 eV, 48% of their mean size (0.32 eV without RPBE)", "signs": "agree"}, "mean_of_all_copies_eV": {"rev-vdW-DF2": 1.47, "r²SCAN+rVV10": 1.53, "optB88-vdW": 1.22, "RPBE": 1.94}, "in_rev-vdW-DF2": {"copies_by_their_bonds": {"C to 2 Hf; N to 1 Hf": 4}, "bonds_to_the_slab_Å": {"C–Hf": "2.38 to 2.66", "N–Hf": "2.29"}, "to_the_nearest_other_copy_Å": "3.34", "mean_bader_charge_e": -0.77, "work_function_eV": 5.0, "largest_move_of_a_slab_atom_Å": 0.2, "the_last_copy's_wavenumbers_cm-1": "159 201 313 325 358 1983", "structure_Å": "C 5.62 3.28 1.95; N 5.25 4.37 2.22; C 1.26 0.47 1.95; N 2.36 0.84 2.22; C 8.58 4.82 1.95; N 8.95 3.73 2.22; C 2.81 7.64 1.95; N 1.71 7.26 2.22"}}, {"copies": 5, "per_nm²": 4.9, "each_further_copy_eV": {"rev-vdW-DF2": 1.76, "r²SCAN+rVV10": 1.83, "optB88-vdW": 1.5, "RPBE": 2.31, "range": "0.81 eV, 44% of their mean size (0.33 eV without RPBE)", "signs": "agree"}, "mean_of_all_copies_eV": {"rev-vdW-DF2": 1.53, "r²SCAN+rVV10": 1.59, "optB88-vdW": 1.28, "RPBE": 2.01}, "in_rev-vdW-DF2": {"copies_by_their_bonds": {"C to 2 Hf; N to 1 Hf": 5}, "bonds_to_the_slab_Å": {"C–Hf": "2.38 to 2.67", "N–Hf": "2.28 to 2.29"}, "to_the_nearest_other_copy_Å": "3.27 to 4.13", "mean_bader_charge_e": -0.76, "work_function_eV": 5.39, "largest_move_of_a_slab_atom_Å": 0.22, "the_last_copy's_wavenumbers_cm-1": "155 198 311 327 355 1988", "structure_Å": "C 4.32 1.46 1.95; N 5.42 1.84 2.21; C 5.83 8.70 1.94; N 4.73 8.33 2.20; C 6.35 5.47 1.94; N 7.44 5.83 2.21; C 0.60 8.37 1.97; N 0.24 9.46 2.23; C 0.27 3.46 1.96; N 1.36 3.84 2.22"}}, {"copies": 6, "per_nm²": 5.8, "each_further_copy_eV": {"rev-vdW-DF2": 2.01, "r²SCAN+rVV10": 2.07, "optB88-vdW": 1.76, "RPBE": 2.63, "range": "0.87 eV, 41% of their mean size (0.31 eV without RPBE)", "signs": "agree"}, "mean_of_all_copies_eV": {"rev-vdW-DF2": 1.61, "r²SCAN+rVV10": 1.67, "optB88-vdW": 1.36, "RPBE": 2.11}, "in_rev-vdW-DF2": {"copies_by_their_bonds": {"C to 2 Hf; N to 1 Hf": 6}, "bonds_to_the_slab_Å": {"C–Hf": "2.32 to 2.67", "N–Hf": "2.26 to 2.28"}, "to_the_nearest_other_copy_Å": "3.12 to 3.25", "mean_bader_charge_e": -0.74, "work_function_eV": 5.57, "largest_move_of_a_slab_atom_Å": 0.4, "the_last_copy's_wavenumbers_cm-1": "169 244 307 339 389 2003", "structure_Å": "C 3.57 9.67 1.98; N 3.98 8.59 2.23; C 0.51 8.64 1.98; N 0.87 7.54 2.23; C 7.49 7.85 1.95; N 7.82 6.74 2.19; C 5.53 3.80 1.95; N 5.88 2.70 2.19; C 2.56 2.50 1.97; N 2.22 3.60 2.24; C 9.62 1.47 1.98; N 9.24 2.56 2.23"}}, {"copies": 7, "per_nm²": 6.8, "each_further_copy_eV": {"rev-vdW-DF2": 2.55, "r²SCAN+rVV10": 2.67, "optB88-vdW": 2.26, "RPBE": 3.0, "range": "0.74 eV, 28% of their mean size (0.41 eV without RPBE)", "signs": "agree"}, "mean_of_all_copies_eV": {"rev-vdW-DF2": 1.74, "r²SCAN+rVV10": 1.81, "optB88-vdW": 1.49, "RPBE": 2.24}, "in_rev-vdW-DF2": {"copies_by_their_bonds": {"C to 2 Hf; N to 1 Hf": 6, "N to 1 Hf": 1}, "bonds_to_the_slab_Å": {"C–Hf": "2.32 to 2.56", "N–Hf": "2.08 to 2.26"}, "to_the_nearest_other_copy_Å": "3.10 to 3.24", "mean_bader_charge_e": -0.71, "work_function_eV": 6.25, "largest_move_of_a_slab_atom_Å": 0.4, "the_last_copy_is_bonded": "C to 2 Hf; N to 1 Hf", "the_last_copy's_wavenumbers_cm-1": "182 248 311 352 396 2000", "structure_Å": "C 1.52 5.61 1.98; N 1.94 4.53 2.22; C 4.58 6.54 1.98; N 4.16 7.62 2.22; C 8.61 4.61 1.98; N 8.98 3.51 2.21; C 5.56 3.59 1.99; N 5.94 2.49 2.22; C 0.54 8.57 1.99; N 0.16 9.66 2.22; C 3.05 1.01 3.35; N 3.05 1.01 2.16; C 7.61 7.55 1.98; N 7.24 8.64 2.21"}}, {"copies": 8, "per_nm²": 7.8, "mean_of_all_copies_eV": {"rev-vdW-DF2": 1.91, "r²SCAN+rVV10": 2.0, "optB88-vdW": 1.66, "RPBE": 2.41}, "in_rev-vdW-DF2": {"copies_by_their_bonds": {"C to 2 Hf; N to 1 Hf": 6, "C to 1 Hf; N to 2 Hf": 1, "N to 1 Hf": 1}, "bonds_to_the_slab_Å": {"C–Hf": "2.32 to 2.55", "N–Hf": "2.09 to 2.47"}, "to_the_nearest_other_copy_Å": "2.66 to 3.29", "mean_bader_charge_e": -0.68, "work_function_eV": 6.04, "largest_move_of_a_slab_atom_Å": 0.98, "the_last_copy_is_bonded": "N to 1 Hf", "the_last_copy's_wavenumbers_cm-1": "70 90 167 184 399 2010", "structure_Å": "C 6.80 10.61 2.09; N 7.08 9.47 2.26; C 5.72 3.69 2.09; N 5.24 4.76 2.26; C 9.33 6.50 2.15; N 8.20 6.20 2.27; C 2.05 4.20 2.39; N 1.64 5.27 2.10; C 0.44 8.89 2.13; N 0.08 10.00 2.26; C 4.32 1.42 2.02; N 3.23 1.03 2.26; C 2.87 7.68 2.14; N 3.98 8.06 2.27; C -1.12 2.99 3.35; N -1.07 3.02 2.16"}}, {"copies": 9, "per_nm²": 8.8, "mean_of_all_copies_eV": {"rev-vdW-DF2": 2.15, "r²SCAN+rVV10": 2.25, "optB88-vdW": 1.9, "RPBE": 2.65}, "in_rev-vdW-DF2": {"copies_by_their_bonds": {"C to 2 Hf; N to 1 Hf": 8, "N to 1 Hf": 1}, "bonds_to_the_slab_Å": {"C–Hf": "2.24 to 2.51", "N–Hf": "2.08 to 2.70"}, "to_the_nearest_other_copy_Å": "2.43 to 3.25", "mean_bader_charge_e": -0.66, "work_function_eV": 6.87, "largest_move_of_a_slab_atom_Å": 0.73, "the_last_copy_is_bonded": "C to 2 Hf; N to 1 Hf", "the_last_copy's_wavenumbers_cm-1": "131 263 279 307 461 2042", "structure_Å": "C 6.71 0.77 1.96; N 7.16 -0.01 2.73; C 2.41 2.63 1.96; N 2.07 3.74 2.22; C 7.22 7.78 2.05; N 7.28 6.80 2.71; C 5.47 3.76 1.96; N 5.61 2.89 2.74; C -0.17 6.61 2.03; N 0.92 6.99 2.23; C 8.60 4.32 2.06; N 9.02 3.23 2.23; C 10.47 10.33 3.29; N 10.35 10.23 2.11; C 4.46 6.31 1.96; N 4.03 7.07 2.75; C 3.74 9.44 2.00; N 3.57 10.43 2.62"}}, {"copies": 10, "per_nm²": 9.7, "each_further_copy_eV": {"rev-vdW-DF2": 4.68, "r²SCAN+rVV10": 4.87, "optB88-vdW": 4.37, "RPBE": 5.49, "range": "1.12 eV, 23% of their mean size (0.50 eV without RPBE)", "signs": "agree"}, "mean_of_all_copies_eV": {"rev-vdW-DF2": 2.4, "r²SCAN+rVV10": 2.51, "optB88-vdW": 2.14, "RPBE": 2.93}, "in_rev-vdW-DF2": {"copies_by_their_bonds": {"C to 2 Hf; N to 1 Hf": 6, "N to 2 Hf": 3, "C to 1 Hf; N to 2 Hf": 1}, "bonds_to_the_slab_Å": {"C–Hf": "2.24 to 2.85", "N–Hf": "2.19 to 2.81"}, "to_the_nearest_other_copy_Å": "2.39 to 2.73", "mean_bader_charge_e": -0.65, "work_function_eV": 7.24, "largest_move_of_a_slab_atom_Å": 0.51, "the_last_copy_is_bonded": "C to 2 Hf; N to 1 Hf", "the_last_copy's_wavenumbers_cm-1": "105 196 289 299 414 2070", "structure_Å": "C 8.54 4.83 1.94; N 8.85 3.84 2.50; C 5.63 3.38 1.95; N 5.36 4.21 2.73; C 9.85 0.82 2.88; N 9.66 1.44 1.87; C 3.38 10.05 3.09; N 3.46 9.88 1.91; C 1.70 5.15 3.10; N 1.62 5.32 1.92; C 2.50 2.51 3.06; N 2.53 2.53 1.86; C 7.52 7.82 1.97; N 7.74 7.03 2.81; C 0.45 8.86 1.96; N 0.81 7.84 2.44; C 4.62 6.37 1.92; N 4.28 7.37 2.45; C 6.67 0.29 1.95; N 6.42 1.13 2.74"}}, {"copies": 12, "per_nm²": 11.7, "each_further_copy_eV": {"rev-vdW-DF2": 4.3, "r²SCAN+rVV10": 4.57, "optB88-vdW": 4.07, "RPBE": 5.05, "range": "0.98 eV, 22% of their mean size (0.50 eV without RPBE)", "signs": "agree"}, "mean_of_all_copies_eV": {"rev-vdW-DF2": 2.72, "r²SCAN+rVV10": 2.86, "optB88-vdW": 2.46, "RPBE": 3.28}, "in_rev-vdW-DF2": {"copies_by_their_bonds": {"C to 2 Hf; N to 1 Hf": 4, "N to 2 Hf": 3, "C to 2 Hf": 3, "C to 2 Hf; N to 2 Hf": 1, "N to 1 Hf": 1}, "bonds_to_the_slab_Å": {"C–Hf": "2.25 to 2.57", "N–Hf": "2.07 to 2.71"}, "to_the_nearest_other_copy_Å": "2.40 to 2.71", "mean_bader_charge_e": -0.63, "work_function_eV": 7.64, "largest_move_of_a_slab_atom_Å": 0.74, "the_last_copy_is_bonded": "N to 1 Hf", "the_last_copy's_wavenumbers_cm-1": "152 178 202 282 437 1956", "structure_Å": "C 9.85 7.07 3.29; N 9.71 6.77 2.14; C 4.69 6.63 2.05; N 4.67 7.78 2.30; C 5.19 3.55 2.15; N 4.50 4.01 2.98; C 2.22 2.68 2.07; N 2.17 1.77 2.81; C 2.53 9.36 1.94; N 2.07 8.27 2.11; C 6.79 5.48 2.21; N 7.35 5.41 3.24; C 4.74 0.55 3.12; N 4.76 1.09 2.06; C 9.61 1.14 1.96; N 9.89 0.02 2.20; C 7.44 2.25 2.29; N 7.30 1.95 3.42; C 7.51 7.99 1.94; N 7.18 9.10 2.20; C 2.27 5.67 3.12; N 1.97 5.38 2.00; C 9.92 3.98 3.50; N 9.65 3.79 2.35"}}], "denser_layers": "With 13 copies PET-MAD's relaxations left no such layer: two copies came within bonding distance (31 starts); one of the slab's atoms left its site (1 start). DFT didn't try that count. So the last row is where the search ended, and a real layer may saturate before or after it.", "unevenness": "In rev-vdW-DF2 these counts lie above patches of a thinner and a denser layer: 10 (0.25 eV a cell). Either the copies gather into islands, or the denser layer rebuilds the face, or the cell or the search missed a lower arrangement.", "whether_the_methods_agree_on_further_copies": {"margin_eV": 0.05, "on_each_member's_sign": {"agree": 8, "disagree": 0}, "on_each_pair's_order": {"agree": 28, "disagree": 0}}, "doubts": ["Some of these results are doubtful; see the notes after them."], "notes_on_the_results": {"doubts": ["With 8 in the cell, atoms of the slab move by up to 1.0 Å, which the listed structures don't show. So those energies include a lifting of atoms or a rebuilding of the face, which wasn't searched for itself. They can lie several eV a cell above the lowest, so no further copy's energy is listed between such a row and the next."]}, "run_times": ["a search for a fragment's layers with the learned potential PET-MAD (108 atoms): 3,125 s on 16 vCPUs (AMD EPYC).", "anneals by molecular dynamics, and relaxations with a learned potential, and not DFT, 10 runs (82 to 104 atoms): 101 to 133 s each on one shared H100.", "relaxations with a learned potential, and not DFT, 10 runs (82 to 104 atoms): 1 to 2 s each on one shared H100.", "rev-vdW-DF2 relaxation of a slab in our DFT code, 40 runs (80 to 104 atoms): 41 to 572 s each on 16 vCPUs (AMD EPYC, Intel Xeon).", "rev-vdW-DF2 single point on a slab in our DFT code, with a search for lower electronic states, 12 runs (80 to 104 atoms): 50 to 1,294 s each on 16 vCPUs (AMD EPYC, Intel Xeon).", "r²SCAN+rVV10 single point on a slab in our DFT code, with a search for lower electronic states, 11 runs (80 to 104 atoms): 185 to 516 s each on 16 vCPUs (AMD EPYC, Intel Xeon).", "optB88-vdW single point on a slab in our DFT code, with a search for lower electronic states, 11 runs (80 to 104 atoms): 68 to 236 s each on 16 vCPUs (AMD EPYC, Intel Xeon).", "RPBE single point on a slab in our DFT code, with a search for lower electronic states, 11 runs (80 to 104 atoms): 57 to 188 s each on 16 vCPUs (AMD EPYC, Intel Xeon).", "rev-vdW-DF2 force constants of an adsorbate by finite differences in our DFT code, 10 runs (82 to 104 atoms): 236 to 984 s each on 16 vCPUs (AMD EPYC, Intel Xeon)."]}